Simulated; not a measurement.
{"formula": "MgV(CO3)2", "space_group": "R-3", "property": "band gap and magnetic moments under pressure", "method": {"name": "r²SCAN+U (U = 1 eV on V), from cells of slightly less and more volume with the shape and atoms relaxed, at 0 K", "program": "dft", "known_error": "In our tests of r²SCAN on nine mostly stiff crystals without moments, the gap's dE/d ln V was on average 1.0 eV from the measured one and its dE/dP 7 meV per GPa, though a soft crystal's error per GPa can be many times that, and those tests say nothing of a magnet's slopes."}, "notes": ["The remaining notes are on the crystal's structure and ground state.", "In our tests on oxides, the gap in r²SCAN with a U missed measured ones by 0.5 eV on average, and was about as often too wide as too narrow.", "r²SCAN+U can choose the wrong magnetic order, or give one to a crystal that really has none."], "structure": {"cell": {"a": 4.689, "c": 15.048}, "sites": [["Mg", "3a", 0, 0, 0], ["V", "3b", 0, 0, 0.5], ["C", "6c", 0, 0, 0.2515], ["O", "18f", 0.0085, 0.2782, 0.7487]], "relaxed_in": "r²SCAN+U (U = 1 eV on V)", "starting_structure": "a calculated one from the Open Quantum Materials Database"}, "values": {"gap_slope_with_pressure_meV_per_GPa": -26.8, "gap_slope_with_log_volume_eV": 3.1, "least_direct_gap_slope_with_log_volume_eV": 2.88, "log_moment_slope_with_log_volume": 0.06, "hydrostatic_bulk_modulus_GPa": 116}, "ground_state": {"method": "r²SCAN+U", "program": "dft", "energy_above_hull_meV_per_atom": 15, "band_gap_eV": 2.92, "magnetic_order": "antiferromagnetic"}, "notes_on_the_results": {"notes": ["With 2% less and more volume (steps of 0.02 in ln V), and the shape and atoms relaxed, in the same magnetic order, the pressure changes by +2.42 and −2.20 GPa, which is a bulk modulus of 116 GPa. Each 1% of volume changes a by 0.21% and c by 0.59%.", "The r²SCAN+U gap changes by −63 meV when squeezed and by +61 meV when stretched, so dE/d ln V is 3.10 eV and dE/dP is −26.8 meV per GPa.", "The least direct gap changes by −59 meV when squeezed and by +57 meV when stretched, so its dE/d ln V is 2.88 eV and its dE/dP is −25.0 meV per GPa.", "The integral of the spin density's size, which is 0.31 μB per atom, changes by −0.13% when squeezed and by +0.13% when stretched, so d ln m/d ln V is 0.06."]}, "run_times": {"this_property": ["r²SCAN+U relaxation in a fixed cell, 9 runs (20 atoms, 224 k-points, spin-polarised): from 33 s (2 steps) to 77 s (5 steps) on 16 vCPUs (AMD EPYC), summing to 7.5 min.", "r²SCAN+U single point with band energies, 3 runs (20 atoms, 224 k-points, bands at 95 k-points, spin-polarised): 21 to 31 s each on 16 vCPUs (AMD EPYC), summing to 74 s.", "Together these used 2.3 vCPU-hours."]}}